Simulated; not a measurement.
{"formula": "Ra2ScNpO6", "space_group": "Fm-3m", "property": "relaxed structure and formation energy", "method": {"name": "r²SCAN+U (U = 1 eV on Np)", "program": "dft", "known_error": "On 18 oxides and halides of Np and Pu in our tests, each left out of the fit of its elements' energies, it missed measured formation enthalpies by 0.04 eV per atom on average, but, partly against estimated enthalpies, it put some halides 0.05 to 0.27 too low."}, "notes": ["DFT took every step of the relaxation. No distortion of lower symmetry was looked for, except any that an order of spins or orbitals brings, so the crystal may be unstable against one.", "The values with spin–orbit coupling rest on a further run, with no atom moved and the spins started along c. All the others leave it out.", "The hull is built from a list of measured and predicted phases of these elements, in the same method. Most of those were relaxed by a learned potential and then loosely by DFT, which in a few left the potential's cell as it was.", "The energies of the metals with a U, and of O₂, F₂ and Cl₂, each have a shift that is fitted to measured formation enthalpies.", "The formation energy is relative to bcc Ra, hcp Sc (ferromagnetic in r²SCAN, unlike the real metal; the moments lower that metal by about 40 meV per Sc atom), Np's fitted energy and O₂'s fitted energy.", "Our list of phases has no other structure of this formula, so none was compared.", "Nearly all the compounds of Ra from which the hull is built are copies of like elements' compounds, so a missing competing phase is likelier than usual.", "The moments on neptunium are the spins alone, without the orbital moment, which opposes the spin and is usually as large or larger. The real moments on neptunium, and their order, may be quite different, or they may vanish.", "Radium and neptunium have no stable isotopes, so this crystal is radioactive.", "Its gap is called direct or indirect in the zone of the magnetic cell, which is twice as large as the crystal's primitive cell and folds its bands.", "The formation energy isn't corrected for spin–orbit coupling.", "In our tests on NpO₂ and PuO₂, the gap in r²SCAN+U was 0.9 to 1.4 eV too narrow (against the measured gaps in McCleskey et al., J. Appl. Phys. 113, 013515, 2013).", "With spin–orbit coupling a gap in r²SCAN+U is usually too narrow, so it needn't be nearer the real one than the gap without.", "r²SCAN+U can choose the wrong magnetic order, or give one to a crystal that really has none."], "caution": "Some of these results are doubtful; see the notes after them.", "values": {"formation_energy_eV_per_atom": -3.425, "energy_above_hull_meV_per_atom": 0, "band_gap_eV": 1.71, "gap_is_direct": true, "least_direct_gap_eV": 1.71, "density_g_per_cm3": 8.74, "volume_Å3_per_atom": 15.77, "magnetic_order": "antiferromagnetic", "kind_of_order_is_decided_in_this_method": true, "net_moment_μB_per_formula_unit": 0.0, "band_gap_with_spin_orbit_eV": 1.47, "dimensions_of_bonding": 3, "is_polar": false, "nearest_neighbours_Å": {"Sc–O": 2.14, "Np–O": 2.15, "Ra–O": 3.03}, "neighbours": {"Ra": "12 O at 3.03 Å [RaO₁₂ cuboctahedron]", "Sc": "6 O at 2.14 Å [ScO₆ octahedron]", "Np": "6 O at 2.15 Å [NpO₆ octahedron]", "O": "1 Sc at 2.14 Å, 1 Np at 2.15 Å and 4 Ra at 3.03 Å"}, "shortest_distances_of_other_pairs_Å": {"Ra–Sc": 3.71, "Ra–Np": 3.71}, "lowest_mixture_of_other_formulas": [{"formula": "Ra3NpO6", "space_group": "C2/m", "share_of_atoms": 0.5, "formation_energy_eV_per_atom": -3.067, "structure_is_by_analogy": true}, {"formula": "Sc2O3", "space_group": "Ia-3", "share_of_atoms": 0.25, "formation_energy_eV_per_atom": -3.946, "structure_is_from": "the Materials Project"}, {"formula": "RaNpO3", "space_group": "Pnma", "share_of_atoms": 0.25, "formation_energy_eV_per_atom": -3.384, "structure_is_by_analogy": true}], "energy_above_that_mixture_meV_per_atom": -59}, "structure": {"cell": {"a": 8.576}, "sites": [["Ra", "8c", 0.25, 0.25, 0.25], ["Sc", "4a", 0, 0, 0], ["Np", "4b", 0.5, 0.5, 0.5], ["O", "24e", 0.249, 0, 0]], "relaxed_in": "r²SCAN+U (U = 1 eV on Np)", "before_relaxation": {"source": "a guess, made by putting other elements into another crystal's structure, with its cell estimated from like compounds, by learned potentials and a fit to DFT's volumes", "space_group": "Fm-3m", "cell": {"a": 8.58}, "sites": [["Ra", "8c", 0.25, 0.25, 0.25], ["Sc", "4a", 0, 0, 0], ["Np", "4b", 0.5, 0.5, 0.5], ["O", "24e", 0.2492, 0, 0]]}}, "notes_on_the_results": {"notes": ["Through its 12 O, Ra shares faces with 6 Ra, 4 Sc and 4 Np, and corners with 12 Ra. Through its 6 O, Sc shares faces with 8 Ra, and corners with 6 Np. Through its 6 O, Np shares faces with 8 Ra, and corners with 6 Sc.", "The relaxed crystal is itself among the listed phases, one built by analogy with a form of Ba₂ScUO₆.", "An order of the f orbitals strains the crystal by up to 0.4%, which is averaged out in the structure that is given.", "Occupations of the f shells' natural orbitals, out of 1 for each spin, with U = 1 eV on Np: Np, majority 1.00, 0.99, 0.28 × 2, 0.19, 0.10 × 2 and minority 0.18 × 3, 0.09 × 2, 0.06, 0.00. These 5f orbitals are found without spin–orbit coupling, which would mix them, so the real states are combinations of them.", "The electrons with a U may settle in several states, and this is the lowest that a search found in this cell. The orbitals with a U have less symmetry than the starting structure, and the atoms were free to follow."]}, "run_times": {"relaxation_and_ground_state": ["r²SCAN+U single point, 15 runs: from 10 s (10 atoms, 4×4×4 k-mesh, light settings) to 82 s (10 atoms, 4×4×4 k-mesh, spin-polarised) on 4 vCPUs (Intel Xeon), summing to 8.5 min.", "r²SCAN+U single point (20 atoms, 108 k-points, spin-polarised): 25 s on 16 vCPUs (Intel Xeon).", "r²SCAN+U search for the lowest filling of the orbitals, 3 runs (16 k-points, spin-polarised, light settings): from 24 s (20 atoms) to 2.5 min (10 atoms) on 4 vCPUs (Intel Xeon), summing to 5.0 min.", "r²SCAN+U relaxation, 3 runs (10 atoms, 4×4×4 k-mesh, spin-polarised): from 1.7 min (6 steps) to 5.0 min (8 steps) on 4 vCPUs (Intel Xeon), summing to 8.4 min.", "r²SCAN+U relaxation (10 atoms, 6×6×6 k-mesh, spin-polarised, 2 steps): 22 s on 16 vCPUs (Intel Xeon).", "r²SCAN+U single point with band energies, 2 runs (20 atoms, 108 k-points, spin-polarised): 20 s (bands at 7 k-points) and 34 s (bands at 40 k-points) on 16 vCPUs (Intel Xeon).", "r²SCAN+U single point with band energies (20 atoms, 25 k-points, bands at 9 k-points, spin-polarised): 53 s on 4 vCPUs (Intel Xeon).", "r²SCAN+U+SOC single point with band energies, 2 runs (20 atoms, 25 k-points): 2.7 min (bands at 9 k-points) and 17 min (with a search for the band edges over many further k-points) on 16 vCPUs (Intel Xeon).", "Together these used 7.2 vCPU-hours."]}}